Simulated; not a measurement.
{"property": "adsorption energy", "adsorbate": "Ru(EtCp)(dmpd)", "adsorbate_name": "(2,4-dimethylpentadienyl)(ethylcyclopentadienyl)ruthenium", "adsorbate_formula": "C14H20Ru", "surface": "bare RuAl(110)", "series": ["Adsorption of compounds of Ru on bare RuAl(110), changing the ligands"], "definition": "The energy of the slab with one adsorbate, less those of the relaxed clean slab and the free adsorbate, so that a negative one means binding. It has no zero-point, thermal or spin–orbit term.", "method": "Plane-wave PAW DFT, with a dipole correction and Gaussian smearing of 0.2 eV, extrapolated to none. r²SCAN+rVV10 relaxed the slabs at a cutoff of 570 eV with a shifted 2×2 mesh, and their energies are single points with a Γ-centred 3×3 mesh. rev-vdW-DF2 and vdW-DF2 each relaxed the lowest structure and its references again, with no search of its own (so a looser form may be lower in it) and with the slab scaled to its own lattice, at 510 eV (570 for vdW-DF2). The free adsorbate is in a box, at Γ with 0.01 eV of smearing, relaxed from a conformer that the learned potential OrbMol chose. The DFT code's cutoffs are the middle of a smooth edge, and its single points have its search for lower electronic states. The slab's runs have no spin, though r²SCAN+rVV10 would lower the clean one's free energy at this smearing by 0.04 eV by making it magnetic, which is probably an artefact.", "slab": "The slab was cut from the bulk crystal, with 4 atomic layers. The lowest 2 are held at the bulk's places. Its cell has 32 Ru and 32 Al, and one adsorbate on one side, which is 1.00 per nm².", "search": "The learned potential PET-MAD with D3 and another learned potential proposed poses from 240 starts and 48 further moves. DFT took a few steps in 14 trials, and went on to relax 3. The search was for the whole molecule, and didn't look for its reactions, whose products may lie much lower. A further search with PET-MAD, from 80 more starts, let the molecule's ligands slip on its metal, and DFT's trials include its best whole poses. Starts were put in contact, so a barrier may lie between the gas and a structure here.", "known_errors": "Against 16 measured energies of NH₃ and small organic molecules on Cu, Ag, Au and Pt, r²SCAN+rVV10 failed our check. It missed them by 0.22 eV on average (31% of their mean), always binding too strongly, and changes between like cases by 0.22 eV (42%). The other methods' errors in the energies were 11% in rev-vdW-DF2, 34% in vdW-DF2 and 55% in RPBE (4 cases). None of those adsorbates had Ru. Against the RPA on its own structures, on Cu, Ru, Mo and TiN, r²SCAN+rVV10 bound molecules more strongly by 0.42 eV on average (44%, in 38 cases), and atoms and radicals by 0.45 eV (12%, in 17). rev-vdW-DF2 did so by 21% and 13%. In 70 random cases, two searches that were at least as thorough as this one differed by over 0.05 eV in five (by up to 1.2 eV, or about 50%), and in a sixth only one of them found a minimum with the molecule whole. So a lower structure is missed in a few per cent or more. In 25 cases, 1.3 to 2 times the area moved the energy by 0.02 eV on average (1%), and 0.19 at most. On ten metallic faces two more held layers moved CO's and O's energies by 0.06 eV on average (2%), and by 0.13 at most.", "notes": ["A ligand has slipped or loosened, so that 7 of the molecule's 10 Ru–C bonds are still near a normal length."], "doubts": ["Some of these results are doubtful; see the notes after them."], "adsorption_energy_eV": {"r²SCAN+rVV10": -3.01, "rev-vdW-DF2": -2.64, "vdW-DF2": -0.88}, "agreement": "The 3 functionals agree on the sign. They span 2.13 eV, or 71% of r²SCAN+rVV10's value.", "in_r²SCAN+rVV10": {"geometry": {"about": "A bond here is a distance within 0.4 Å of the sum of two covalent radii, or 0.3 Å with H.", "binding": "Its Ru is bonded to 2 Al and 1 Ru of the surface; 5 of its C are each bonded to 1 Ru of the surface; 3 of its H are each bonded to 1 Ru of the surface. Within the adsorbate 3 Ru–C bonds opened.", "bonds_to_the_surface": {"adsorbate Ru (which had bonds to 10 C) to surface Ru": {"ang": [2.75], "bond_index_ICOBI": [0.3]}, "adsorbate Ru (which had bonds to 10 C) to surface Al": {"ang": [2.56, 2.76], "bond_index_ICOBI": [0.46, 0.32]}, "adsorbate C (which had bonds to 3 C and 1 Ru) to surface Ru": {"ang": [2.14], "bond_index_ICOBI": [0.39]}, "adsorbate C (which had bonds to 1 C, 2 H and 1 Ru) to surface Ru": {"ang": [2.22, 2.3], "bond_index_ICOBI": [0.31, 0.35]}, "adsorbate C (which had bonds to 2 C, 1 H and 1 Ru) to surface Ru": {"ang": [2.22, 2.25], "bond_index_ICOBI": [0.46, 0.28]}, "adsorbate H (which had bonds to 1 C) to surface Ru": {"ang": [1.78, 1.9, 2.07], "bond_index_ICOBI": [0.14, 0.09, 0.06]}}, "height_of_its_lowest_Ru_over_the_outermost_Al_and_Ru_ang": 2.12, "its_most_changed_bonds_free_and_adsorbed_ang": {"Ru–C": [[2.153, 3.994], [2.155, 3.665], [2.185, 3.289], [2.157, 2.233]], "C–H": [[1.081, 1.197], [1.081, 1.143], [1.097, 1.118], [1.087, 1.1]], "C–C": [[1.428, 1.503], [1.43, 1.448], [1.436, 1.454], [1.426, 1.41]]}, "largest_move_in_the_slab_but_for_H_ang": {"Ru": 0.39}, "shortest_distance_to_its_periodic_images_ang": 2.16}, "parts_of_the_energy_eV": {"straining_the_slab": 0.74, "straining_the_adsorbate": 5.99, "between_its_periodic_images_without_the_slab": -0.08, "joining_the_two_in_those_shapes": -9.66}, "rVV10's_term_within_the_whole_eV": -1.3, "bader_charges_e": {"net_on_the_adsorbate's_atoms": -1.19, "at_its_closest_bonds_before_and_after": {"adsorbate C (which had bonds to 3 C and 1 Ru)": [-0.08, -0.07], "adsorbate C (which had bonds to 2 C, 1 H and 1 Ru)": [-0.11, -0.15], "adsorbate C (which had bonds to 1 C, 2 H and 1 Ru)": [-0.12, -0.27], "adsorbate Ru (which had bonds to 10 C)": [0.73, -0.02]}}, "dipole_of_the_free_adsorbate_debye": 1.55, "work_function_clean_and_covered_eV": [4.82, 3.15], "d_band_centre_of_the_clean_site_from_the_fermi_level_eV": {"Ru": -0.92}, "other_relaxed_structures": [{"binding": "Its Ru is bonded to 2 Al and 2 Ru of the surface; 2 of its C are each bonded to 1 Ru of the surface; 2 of its C are each bonded to 2 Ru of the surface; 2 of its H are each bonded to 1 Ru of the surface. Within the adsorbate 4 Ru–C bonds opened.", "closest_bonds": ["adsorbate Ru (which had bonds to 10 C) to surface Ru, 2.75 Å", "adsorbate Ru (which had bonds to 10 C) to surface Al, 2.57 Å"], "energy_from_the_same_zero_eV": -2.9}, {"binding": "2 of its H are each bonded to 1 Ru of the surface.", "closest_bonds": ["adsorbate H (which had bonds to 1 C) to surface Ru, 2.00 Å", "adsorbate H (which had bonds to 1 C) to surface Ru, 2.01 Å"], "energy_from_the_same_zero_eV": -1.66}], "structure": {"about": "In Å, from the slab's nearest atom, with z along the outward normal.", "cell_ang": [[11.907, 0.0, 0.0], [-5.954, 8.42, 0.0], [0.0, 0.0, 30.0]], "adsorbate": ["Ru 0.31 1.89 1.98", "C 0.07 4.07 2.21", "C 1.23 3.71 3.00", "C 2.60 4.31 2.94", "C 2.63 5.73 3.48", "C 0.79 2.82 4.00", "C -0.63 2.64 3.90", "C -1.08 3.42 2.82", "H 0.02 5.05 1.63", "H 3.30 3.68 3.50", "H 2.99 4.33 1.89", "H 2.26 5.77 4.51", "H 2.01 6.40 2.87", "H 3.65 6.12 3.46", "H 1.43 2.36 4.73", "H -1.24 2.01 4.53", "H -2.11 3.55 2.49", "C 3.89 1.12 2.04", "C 3.66 -0.27 2.29", "C 4.74 -1.14 2.86", "C 2.30 -0.72 2.16", "C 1.14 -0.01 2.80", "C 1.24 -0.14 4.31", "C -0.16 -0.15 2.21", "H 4.90 1.47 2.25", "H 3.11 1.82 2.29", "H 5.72 -0.91 2.43", "H 4.52 -2.20 2.71", "H 4.80 -0.97 3.94", "H 2.20 -1.80 2.34", "H 2.14 0.33 4.70", "H 1.32 -1.21 4.56", "H 0.37 0.26 4.83", "H -0.20 -1.05 1.42", "H -1.04 -0.29 2.83"], "nearest_atoms_of_the_slab": ["Ru 0.00 0.00 0.00", "Ru 0.08 4.14 -0.03", "Ru 3.09 4.23 -0.17", "Ru 3.16 -0.08 0.22", "Al -1.40 -2.16 -0.24", "Al 4.55 2.10 -0.17", "Al 1.63 2.06 -0.20", "Al 1.56 -2.09 -0.22", "Al -1.41 6.24 -0.26", "Al 1.56 6.27 -0.24", "Al -1.46 2.07 -0.14", "Ru 6.04 -0.05 -0.19", "Ru -2.96 4.17 -0.20", "Ru -2.92 -0.08 -0.17", "Ru 0.13 -4.26 -0.16", "Al 7.53 2.02 -0.19", "Ru 0.08 -2.13 -2.26"]}}, "as_the_other_functionals_relaxed_it": {"rev-vdW-DF2": {"lattice_longer_by_percent": 0.5, "binding": "Its Ru is bonded to 2 Al and 1 Ru of the surface; 5 of its C are each bonded to 1 Ru of the surface; 2 of its H are each bonded to 1 Ru of the surface. Within the adsorbate 3 Ru–C bonds opened.", "bond_from_its_Ru_to_Ru_ang": 2.78}, "vdW-DF2": {"lattice_longer_by_percent": 2.7, "binding": "Its Ru is bonded to 2 Al and 1 Ru of the surface; 4 of its C are each bonded to 1 Ru of the surface; 1 of its H is bonded to 1 Ru of the surface. Within the adsorbate 3 Ru–C bonds opened.", "bond_from_its_Ru_to_Ru_ang": 2.85}}, "orbital_levels_from_the_vacuum_eV": {"about": "An empty level within 1.2 eV of the vacuum is left out.", "r²SCAN+rVV10": {"free_adsorbate": {"highest_filled": -4.58}}}, "notes_on_the_results": {"doubts": ["It counts as whole, but has 3 Ru–C bonds stretched by over 18%, and so has gone part of the way to a reaction."]}, "runs_below": "They are those on the slab with its adsorbate, and any that ran out of memory. The references' had like inputs, and are left out with their warnings. The first steps were stopped after six on purpose, which the DFT code can call a failure.", "run_times": ["run in the DFT code that needed more memory: 68 s on 8 vCPUs (AMD EPYC).", "relaxations with a learned potential, and not DFT (99 atoms): 47 s on one shared H100.", "search for poses with the learned potential PET-MAD-S 1.6.0 and D3, 2 runs (99 atoms): 1,292 to 1,622 s each on 16 vCPUs (AMD EPYC).", "r²SCAN+rVV10 first steps from several poses in the DFT code, 4 runs (99 atoms): 482 to 871 s each on 8 vCPUs (AMD EPYC).", "r²SCAN+rVV10 relaxation, 3 runs (99 atoms): 326 to 542 s each on 8 vCPUs (AMD EPYC, Intel Xeon).", "r²SCAN+rVV10 single point, 3 runs (99 atoms): 412 to 1,188 s each on 8 vCPUs (AMD EPYC, Intel Xeon).", "rev-vdW-DF2 relaxation (99 atoms): 458 s on 8 vCPUs (Intel Xeon).", "rev-vdW-DF2 single point (99 atoms): 99 s on 8 vCPUs (AMD EPYC).", "vdW-DF2 relaxation (99 atoms): 319 s on 8 vCPUs (AMD EPYC).", "vdW-DF2 single point (99 atoms): 97 s on 8 vCPUs (AMD EPYC)."]}